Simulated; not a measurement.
{"formula": "BaIn4", "space_group": "C2/m", "property": "electric field gradients and quadrupole couplings", "method": {"name": "r²SCAN", "program": "dft", "known_error": "In our tests on 74 crystals, 83 quadrupole couplings of various elements lay typically 10% from the measured ones, and within 25% four times in five, though small ones can be far off."}, "notes": ["The gradients are for atoms at rest. Vzz is the tensor's principal value of largest size. A coupling is the size of eQVzz/h, for the isotope's tabulated quadrupole moment Q (Stone, IAEA, INDC(NDS)-0833, 2021). A site's number counts its element's sites in the structure's order.", "Spin–orbit coupling is left out, which can move the gradients at and beside In. In our tests it moved some heavy elements' by next to nothing, and Bi's in Bi₂Se₃ by over half."], "caution": "Some of these results are doubtful; see the notes after them.", "structure": {"cell": {"a": 12.446, "b": 5.224, "c": 10.155, "beta": 115.29}, "sites": [["Ba", "4i", 0.1666, 0, 0.2191], ["In", "4i", 0.1413, 0, 0.5607], ["In", "4i", 0.1607, 0, 0.8621], ["In", "4i", 0.4274, 0, 0.0824], ["In", "4i", 0.4322, 0, 0.5953]], "relaxed_in": "r²SCAN", "starting_structure": "a guess, made by putting other elements into another crystal's structure, and relaxing or resizing it with learned potentials"}, "values": {"sites": {"Ba": {"Vzz_1e21_V_per_m2": 1.67, "asymmetry": 0.2, "isotope": "137Ba", "quadrupole_coupling_size_MHz": 9.54, "highest_NQR_line_MHz": 4.8}, "In1": {"Vzz_1e21_V_per_m2": 11.1, "asymmetry": 0.67, "Vzz_axis": "at 73° to its shortest bond (to In)", "isotope": "115In", "quadrupole_coupling_size_MHz": 207, "highest_NQR_line_MHz": 33.1}, "In2": {"Vzz_1e21_V_per_m2": -10.3, "asymmetry": 0.68, "Vzz_axis": "at 34° to its shortest bond (to In)", "isotope": "115In", "quadrupole_coupling_size_MHz": 193, "highest_NQR_line_MHz": 30.9}, "In3": {"Vzz_1e21_V_per_m2": 1.1, "asymmetry": 0.27, "Vzz_axis": "towards a neighbouring In", "isotope": "115In", "quadrupole_coupling_size_MHz": 20.6, "highest_NQR_line_MHz": 3.41}, "In4": {"Vzz_1e21_V_per_m2": 8.0, "asymmetry": 0.89, "Vzz_axis": "at 69° to its shortest bond (to In)", "isotope": "115In", "quadrupole_coupling_size_MHz": 149, "highest_NQR_line_MHz": 23.2}}}, "ground_state": {"method": "r²SCAN", "program": "dft", "energy_above_hull_meV_per_atom": 39, "magnetic_order": "none"}, "notes_on_the_results": {"notes": ["At In3, a coarser mesh of k-points changes the gradient by 11%.", "By Löwdin's projections, In1's p orbital along the axis of Vzz holds 0.54 electrons, and the two across it 0.68 each on average; In2's p orbital along the axis of Vzz holds 0.74 electrons, and the two across it 0.59 each on average; In4's p orbital along the axis of Vzz holds 0.57 electrons, and the two across it 0.67 each on average. These counts move charge from anions to cations, so they compare only between sites with like neighbours, and to about 0.03 electron. In our tests an imbalance of under 0.2 electron followed the gradient poorly.", "At Ba, a coarser mesh of k-points may change the gradient by up to a quarter, or by 0.04 × 10²¹ V/m² where it is small.", "Where the asymmetry is near 1, Vzz's sign and axis say little.", "The remaining notes are on the crystal's structure and ground state.", "The crystal lies 39 meV per atom above another structure of this formula, one from the Materials Project in space group I4/mmm."]}, "run_times": {"this_property": ["r²SCAN single point with electric field gradients, 2 runs (10 atoms): 22 s (720 k-points) and 41 s (1,536 k-points) on 16 vCPUs (AMD EPYC).", "r²SCAN single point (10 atoms, 288 k-points): 17 s on 16 vCPUs (AMD EPYC).", "Together these used 21 vCPU-minutes."]}}